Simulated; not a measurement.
{"material": "amorphous SiO₂/largely crystalline HfO₂ with an oxide layer of 75% Ag and 25% Ti", "family": "dipole layers between amorphous silica and largely crystalline hafnia", "design": {"dopant": "Ag", "codopant": "Ti", "share": 25}, "added_cations_1e14_per_cm2": {"Ag": 5.44, "Ti": 1.81}, "method": "Learned potentials made this structure. NEP89 quenched the two films, and PET-MAD relaxed them, and then, with every mass set to 25 u, melted the middle of the stack at 5000 K, held it at 3200 K for 4.5 ps, cooled it to 1400 K in 9 ps and then to 100 K, and relaxed it. r²SCAN at 500 eV (PAW, Γ point, dipole correction) then relaxed it for up to 12 steps, towards 0.12 eV/Å. Atoms tagged 0 stayed where the potentials put them, and those tagged 2 moved as one body. The undoped stacks' and crystalline oxides' values were calculated beforehand in the DFT code, with the same PAW files. A threshold shift is the vacuum step of a blank, which is the same stack with a layer of HfO₂, less this stack's.", "check_against_measurements": "This method missed its check: for six elements, differences between mean shifts were 0.32 V off, where 0.25 was allowed and predicting no change gives 0.44. That supports a large change's direction, and not its size. The other quantities are unchecked. No measured shift was compared for Ag. Measured with Ti alone, in other stacks: about +0.25 V for 1 nm of its oxide (Maeng et al., Applied Physics Letters 96, 082905, 2010).", "limits": "There is no silicon channel, gate metal or fixed charge, and the layer was put at the interface by hand. The potentials have no explicit long-range electrostatics. PET-MAD's energies favour large dipoles more than r²SCAN's do, so it probably exaggerates differences between layers. The slab's free faces can set its gap. The melt's height is fixed by an assumed volume for each oxide, which the added thickness mostly repeats.", "note": "This is one small glass. Its step scatters from glass to glass by 0.6 to 1.2 V, depending on the layer, so only the mean of many is a prediction. A state's shares are as the DFT code divides it among the atoms, and another division would give other shares.", "zero_of_the_shifts": "The blank only adds HfO₂ to HfO₂, which should shift nothing, yet its vacuum step lies 0.26 ± 0.05 V from that of the stack with no layer, for an unknown cause. So the zero of these shifts is unsure by about that much, and those from the blank were mostly more negative than the measured ones.", "threshold_shift_of_all_cells_V": {"mean": -0.882, "standard_error": 0.079, "cells": 122, "mean_from_the_stack_with_no_layer": -0.603}, "r2SCAN": {"vacuum_step_hafnia_less_silica_eV": -0.158, "slab_gap_eV": 2.617, "highest_filled_state_shares": {"Si": 0.0, "O": 0.94, "Hf": 0.06, "Ag": 0.0, "Ti": 0.0}, "lowest_empty_state_shares": {"Si": 0.02, "O": 0.36, "Hf": 0.08, "Ag": 0.31, "Ti": 0.23}, "threshold_shift_V": -1.003, "largest_force_left_eV_per_angstrom": 0.075, "dopants": {"Ag": {"effective_coordination_number": 3.28, "oxygen_bond_angstrom": 2.306, "share_of_its_oxygens_on_Si": 0.56, "share_of_its_oxygens_on_Hf": 0.72}, "Ti": {"effective_coordination_number": 4.03, "oxygen_bond_angstrom": 1.864, "share_of_its_oxygens_on_Si": 0.44, "share_of_its_oxygens_on_Hf": 0.56}}, "Si_O_Si_bridges": 42, "oxygens_on_one_Si": 12, "O_O_bonds": 0}, "structure_from_the_learned_potentials": {"cell_angstrom": [10.5, 10.5, 29.0], "elements": "Si Si O O Si O Si O Si Si O O O O O O Si O O Si O O Si O O O O O Si O O O O Si O O Si Si O O Si O Si Si O O Si Si O O O O O O Si O O O O O O O Si O O Si O Si Si O O Si O O O O O O Hf O Hf O O O Hf O O O O O O O Hf O O Hf O O O Hf O Hf Hf Hf Hf O Hf O Hf Hf O Hf O O O O O Hf O O Hf Hf O O Hf Hf O O O O O O O O O Hf Hf O O O Hf O Hf Hf Ag O Ag O Ti Ag O Ti O Ag O O O Ag Ag", "tags": "010100001110000111011110010011111110011000011100010101100011100111101110222111122111211111221222111121221221211221212112212121111211122211211112111111111111111", "positions_angstrom": [[4.026, 0.804, 6.204], [9.308, 0.848, 12.013], [7.85, 9.579, 5.358], [8.164, 6.55, 9.682], [6.425, 9.243, 6.116], [7.815, 1.216, 8.572], [9.622, 6.257, 6.033], [5.628, 2.714, 8.851], [5.186, 6.648, 10.968], [5.392, 2.177, 10.384], [1.894, 5.581, 11.453], [0.784, 2.546, 5.513], [5.471, 4.987, 5.564], [0.204, 5.222, 5.333], [9.85, 6.064, 7.652], [5.863, 5.453, 10.056], [8.0, 2.392, 9.776], [2.303, 10.497, 10.035], [6.724, 6.075, 7.625], [7.172, 5.41, 9.064], [0.023, 4.57, 9.946], [4.125, 3.261, 10.562], [0.563, 4.608, 11.498], [9.876, 7.841, 5.686], [8.093, 5.905, 5.524], [3.634, 9.072, 11.95], [2.8, 4.302, 5.452], [1.184, 4.244, 7.526], [3.774, 9.725, 13.496], [7.901, 0.249, 12.461], [1.58, 6.395, 8.968], [2.65, 2.293, 8.719], [9.955, 6.271, 15.37], [3.985, 3.235, 8.835], [7.94, 3.93, 9.13], [3.598, 0.368, 7.738], [8.024, 10.09, 8.481], [2.154, 6.816, 10.422], [4.49, 0.68, 15.648], [4.524, 2.376, 6.048], [1.084, 0.961, 5.816], [5.212, 10.276, 5.732], [9.383, 9.387, 5.928], [7.86, 7.882, 10.542], [1.029, 3.25, 12.182], [4.824, 0.667, 10.492], [1.238, 4.073, 5.914], [2.177, 0.593, 8.526], [4.113, 4.438, 7.705], [1.502, 1.857, 15.656], [6.049, 7.687, 5.717], [3.751, 7.034, 10.276], [2.629, 0.649, 5.336], [8.184, 9.316, 9.871], [9.543, 5.002, 16.316], [6.734, 9.429, 7.718], [9.28, 9.691, 7.533], [1.032, 0.646, 7.404], [9.264, 1.889, 10.701], [6.848, 2.382, 10.982], [1.189, 8.013, 10.968], [10.432, 10.447, 5.235], [4.257, 4.004, 6.148], [6.307, 7.853, 10.99], [2.106, 4.311, 14.467], [10.499, 8.588, 11.895], [4.941, 6.245, 12.51], [0.467, 5.274, 8.546], [3.509, 0.035, 11.207], [9.031, 7.806, 11.696], [10.379, 10.151, 11.594], [6.55, 6.152, 6.031], [5.472, 9.803, 22.953], [7.938, 8.384, 21.611], [2.922, 9.926, 23.066], [10.49, 4.622, 17.64], [5.082, 9.0, 14.208], [9.948, 1.403, 17.763], [5.604, 6.805, 14.367], [10.445, 9.954, 23.109], [9.774, 1.38, 22.756], [8.209, 5.353, 17.197], [0.215, 8.101, 21.093], [9.689, 3.697, 15.364], [9.54, 4.717, 22.624], [0.086, 8.109, 13.459], [5.867, 1.418, 18.262], [6.164, 8.841, 18.254], [7.789, 6.262, 19.62], [10.446, 5.093, 20.818], [3.033, 6.584, 22.994], [7.962, 4.532, 21.44], [4.211, 1.289, 19.322], [0.537, 3.043, 22.903], [8.406, 6.41, 23.084], [6.693, 9.988, 21.383], [1.164, 9.825, 19.445], [3.821, 9.265, 17.318], [2.698, 6.646, 19.256], [7.302, 7.215, 17.852], [5.501, 1.328, 21.148], [2.57, 0.126, 16.286], [4.177, 8.266, 22.505], [1.866, 3.039, 21.377], [5.707, 9.65, 16.368], [2.689, 8.293, 21.091], [1.578, 9.99, 21.46], [7.583, 6.562, 13.752], [4.228, 1.08, 22.757], [1.042, 2.657, 17.718], [2.624, 1.347, 17.974], [9.599, 8.059, 22.661], [0.346, 6.469, 22.965], [5.507, 7.965, 20.816], [2.767, 4.831, 21.15], [0.259, 1.184, 21.158], [5.754, 1.77, 23.765], [3.936, 5.012, 19.228], [8.093, 3.011, 19.006], [8.624, 2.989, 23.465], [6.903, 6.358, 21.567], [0.619, 2.927, 14.18], [8.012, 0.9, 22.036], [3.868, 3.12, 19.832], [4.296, 4.967, 22.659], [3.485, 4.914, 15.686], [3.726, 6.797, 15.327], [0.81, 9.623, 16.726], [4.398, 9.951, 20.069], [3.453, 3.044, 22.828], [1.062, 3.139, 19.551], [5.351, 4.767, 14.98], [3.016, 4.3, 17.499], [5.525, 6.796, 22.941], [2.707, 1.175, 21.236], [1.66, 6.494, 21.396], [8.993, 4.682, 19.301], [8.16, 0.051, 19.357], [5.985, 4.322, 23.445], [5.295, 5.128, 20.911], [10.095, 9.929, 18.358], [5.242, 6.37, 18.394], [4.297, 8.209, 19.082], [6.814, 2.837, 22.526], [1.568, 7.542, 15.496], [9.954, 5.249, 12.536], [3.609, 4.137, 12.638], [2.511, 9.599, 14.487], [7.703, 1.339, 18.221], [5.238, 2.583, 15.084], [3.554, 0.755, 12.728], [9.323, 6.614, 13.581], [6.524, 7.74, 15.98], [7.643, 0.461, 14.482], [10.003, 1.467, 13.37], [9.134, 8.128, 17.984], [7.425, 0.283, 16.542], [10.24, 10.117, 14.819], [0.727, 7.185, 18.309]]}, "structure_after_r2SCAN": {"cell_angstrom": [10.5, 10.5, 29.0], "elements": "Si Si O O Si O Si O Si Si O O O O O O Si O O Si O O Si O O O O O Si O O O O Si O O Si Si O O Si O Si Si O O Si Si O O O O O O Si O O O O O O O Si O O Si O Si Si O O Si O O O O O O Hf O Hf O O O Hf O O O O O O O Hf O O Hf O O O Hf O Hf Hf Hf Hf O Hf O Hf Hf O Hf O O O O O Hf O O Hf Hf O O Hf Hf O O O O O O O O O Hf Hf O O O Hf O Hf Hf Ag O Ag O Ti Ag O Ti O Ag O O O Ag Ag", "tags": "010100001110000111011110010011111110011000011100010101100011100111101110222111122111211111221222111121221221211221212112212121111211122211211112111111111111111", "positions_angstrom": [[4.026, 0.804, 6.204], [9.268, 0.853, 11.925], [7.85, 9.579, 5.358], [8.155, 6.543, 9.682], [6.425, 9.243, 6.116], [7.815, 1.216, 8.572], [9.622, 6.257, 6.033], [5.628, 2.714, 8.851], [5.16, 6.67, 10.923], [5.397, 2.175, 10.381], [1.889, 5.595, 11.423], [0.784, 2.546, 5.513], [5.471, 4.987, 5.564], [0.204, 5.222, 5.333], [9.85, 6.064, 7.652], [5.839, 5.46, 10.032], [7.993, 2.406, 9.748], [2.289, 10.5, 10.019], [6.724, 6.075, 7.625], [7.158, 5.414, 9.061], [0.001, 4.578, 9.93], [4.128, 3.256, 10.556], [0.58, 4.601, 11.465], [9.876, 7.841, 5.686], [8.093, 5.905, 5.524], [3.62, 9.117, 11.92], [2.8, 4.302, 5.452], [1.184, 4.244, 7.526], [3.696, 9.823, 13.458], [7.864, 0.193, 12.279], [1.572, 6.404, 8.95], [2.658, 2.296, 8.705], [9.844, 6.342, 15.288], [3.992, 3.229, 8.831], [7.925, 3.939, 9.103], [3.598, 0.368, 7.738], [8.024, 10.09, 8.481], [2.146, 6.838, 10.401], [4.283, 0.74, 15.417], [4.524, 2.376, 6.048], [1.084, 0.961, 5.816], [5.212, 10.276, 5.732], [9.383, 9.387, 5.928], [7.849, 7.885, 10.524], [1.067, 3.216, 12.074], [4.837, 0.662, 10.451], [1.238, 4.073, 5.914], [2.177, 0.593, 8.526], [4.113, 4.438, 7.705], [1.334, 1.946, 15.462], [6.049, 7.687, 5.717], [3.736, 7.071, 10.221], [2.629, 0.649, 5.336], [8.204, 9.306, 9.854], [9.359, 5.092, 16.223], [6.734, 9.429, 7.718], [9.28, 9.691, 7.533], [1.032, 0.646, 7.404], [9.275, 1.9, 10.626], [6.855, 2.402, 10.971], [1.179, 8.03, 10.945], [10.432, 10.447, 5.235], [4.257, 4.004, 6.148], [6.288, 7.868, 10.938], [1.956, 4.436, 14.344], [10.496, 8.604, 11.881], [4.891, 6.261, 12.448], [0.467, 5.274, 8.546], [3.505, 0.057, 11.164], [9.033, 7.796, 11.664], [10.38, 10.169, 11.587], [6.55, 6.152, 6.031], [5.207, 9.873, 22.762], [7.672, 8.454, 21.419], [2.657, 9.996, 22.875], [10.264, 4.735, 17.568], [5.001, 9.084, 14.144], [9.753, 1.495, 17.558], [5.514, 6.84, 14.303], [10.18, 10.024, 22.918], [9.508, 1.45, 22.565], [7.989, 5.454, 17.03], [-0.057, 8.174, 20.894], [9.55, 3.772, 15.303], [9.275, 4.787, 22.432], [0.054, 8.108, 13.432], [5.612, 1.384, 18.046], [5.947, 8.908, 18.119], [7.561, 6.359, 19.456], [10.192, 5.129, 20.629], [2.768, 6.654, 22.803], [7.696, 4.602, 21.248], [3.967, 1.339, 19.15], [0.272, 3.113, 22.712], [8.141, 6.479, 22.893], [6.428, 10.058, 21.192], [0.978, 9.918, 19.254], [3.611, 9.379, 17.173], [2.438, 6.715, 19.083], [7.126, 7.333, 17.714], [5.236, 1.397, 20.956], [2.363, 0.208, 16.122], [3.911, 8.336, 22.313], [1.601, 3.109, 21.186], [5.517, 9.75, 16.243], [2.424, 8.363, 20.899], [1.313, 10.059, 21.269], [7.526, 6.574, 13.653], [3.963, 1.15, 22.566], [0.849, 2.779, 17.512], [2.42, 1.445, 17.775], [9.334, 8.129, 22.47], [0.081, 6.539, 22.774], [5.239, 7.993, 20.623], [2.502, 4.901, 20.958], [-0.018, 1.255, 20.961], [5.489, 1.84, 23.574], [3.683, 5.081, 19.056], [7.818, 3.09, 18.783], [8.359, 3.059, 23.274], [6.637, 6.428, 21.376], [0.457, 3.046, 14.044], [7.747, 0.969, 21.844], [3.675, 3.186, 19.624], [4.031, 5.037, 22.467], [3.318, 5.036, 15.572], [3.622, 6.907, 15.184], [0.614, 9.698, 16.542], [4.184, 10.001, 19.926], [3.188, 3.114, 22.636], [0.868, 3.183, 19.35], [5.214, 4.838, 14.928], [2.726, 4.365, 17.326], [5.26, 6.866, 22.75], [2.441, 1.245, 21.044], [1.395, 6.563, 21.205], [8.718, 4.753, 19.146], [7.961, 0.15, 19.139], [5.72, 4.392, 23.254], [5.041, 5.189, 20.725], [9.906, 10.048, 18.18], [4.968, 6.424, 18.184], [4.045, 8.269, 18.91], [6.549, 2.907, 22.334], [1.474, 7.6, 15.413], [9.967, 5.16, 12.549], [3.549, 4.026, 12.652], [2.369, 9.646, 14.344], [7.471, 1.417, 18.008], [5.047, 2.661, 14.98], [3.505, 0.831, 12.644], [9.262, 6.615, 13.498], [6.414, 7.848, 15.842], [7.419, 0.492, 14.254], [9.843, 1.571, 13.271], [8.924, 8.254, 17.806], [7.217, 0.397, 16.32], [9.966, 10.177, 14.708], [0.482, 7.271, 18.122]]}, "run_times": ["melt and quench of 2 cells with the learned potential PET-MAD, 64 runs (159 atoms): 2,038 to 5,096 s each on 4 vCPUs (AMD EPYC, Intel Xeon).", "r²SCAN relaxation, 122 runs (159 atoms): 91 to 1,051 s each on 16 vCPUs (AMD EPYC, Intel Xeon).", "HSE06 single point, 4 runs (159 atoms): 439 to 852 s each on 16 vCPUs (AMD EPYC, Intel Xeon)."]}